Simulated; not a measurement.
{"formula": "Cr4RuIr", "space_group": "F-43m", "property": "relaxed structure and formation energy", "method": {"name": "r²SCAN", "program": "dft", "known_error": "On alloys and other crystals with few anions or none in our tests, it missed measured formation enthalpies by 0.05 eV per atom and volumes by 1.5% on average. Its competing phases and elements may have used any of our builds. Put on one zero, their energies agreed within 0.13 meV per atom in nine of ten, but about one magnetic run in fifty ended in another state."}, "notes": ["A learned potential took the relaxation's first steps, and DFT finished it. No distortion of lower symmetry was looked for, except any that an order of spins or orbitals brings, so the crystal may be unstable against one.", "The values with spin–orbit coupling rest on a further run, with no atom moved. All the others leave it out.", "The hull is built from a list of measured and predicted phases of these elements, in the same method. Most of those were relaxed by a learned potential and then loosely by DFT, which in a few left the potential's cell as it was.", "In our tests the cohesive energies of 22 transition metals missed by 0.4 eV per atom on average, and a compound carries its elements' errors in proportion.", "The states at the Fermi level are averaged over about 0.1 eV.", "The formation energy is relative to antiferromagnetic bcc Cr, hcp Ru and fcc Ir.", "Our list of phases has no other structure of this formula, so none was compared.", "r²SCAN puts the magnetic metals Cr, Fe and Co too low in energy beside many of their compounds, so one that has been made can seem unstable, most of all where that element is among its competing phases. In our tests, the formation energies of CoSb, Co₂P, Zr₂Co, HfCo₂, FeGe, FeSi and Cr₃Si lay about 0.1 to 0.2 eV per atom above measured ones, but those of Pt's alloys with Cr or Fe (CrPt₃, FePt, FePt₃ and Fe₃Pt) lay about as far below."], "structure": {"cell": {"a": 6.622}, "sites": [["Cr", "16e", 0.6253, 0.6253, 0.6253], ["Ru", "4a", 0, 0, 0], ["Ir", "4c", 0.25, 0.25, 0.25]], "relaxed_in": "r²SCAN", "before_relaxation": {"source": "a calculated one from the Alexandria database", "space_group": "F-43m", "cell": {"a": 6.679}, "sites": [["Cr", "16e", 0.6252, 0.6252, 0.6252], ["Ru", "4a", 0, 0, 0], ["Ir", "4c", 0.25, 0.25, 0.25]]}}, "values": {"formation_energy_eV_per_atom": 0.109, "energy_above_hull_meV_per_atom": 192, "cohesive_energy_eV_per_atom": 4.45, "band_gap_eV": 0.0, "states_at_fermi_level_per_eV_per_atom": 0.7, "unenhanced_sommerfeld_coefficient_mJ_per_K2_per_mol_of_atoms": 1.66, "density_g_per_cm3": 11.47, "volume_Å3_per_atom": 12.1, "magnetic_order": "none", "formation_energy_with_spin_orbit_eV_per_atom": 0.108, "band_gap_with_spin_orbit_eV": 0.0, "states_at_fermi_level_with_spin_orbit_per_eV_per_atom": 0.73, "dimensions_of_bonding": 3, "is_polar": false, "nearest_neighbours_Å": {"Cr–Cr": 2.34, "Cr–Ru": 2.74, "Cr–Ir": 2.75}, "neighbours": {"Cr": "6 Cr (3 at 2.34 and 3 at 2.35 Å), 3 Ru at 2.74 Å and 3 Ir at 2.75 Å [icosahedron]", "Ru": "12 Cr at 2.74 Å and 4 Ir at 2.87 Å", "Ir": "12 Cr at 2.75 Å and 4 Ru at 2.87 Å"}, "lowest_mixture_of_other_formulas": [{"formula": "Cr", "share_of_atoms": 0.5}, {"formula": "CrIr", "space_group": "Pmma", "share_of_atoms": 0.333, "formation_energy_eV_per_atom": -0.249, "structure_is_by_analogy": true}, {"formula": "Ru", "share_of_atoms": 0.167}], "energy_above_that_mixture_meV_per_atom": 192}, "notes_on_the_results": {"notes": ["No lower state came from starting with parallel or opposed spins."]}, "run_times": {"relaxation_and_ground_state": ["The learned potential PET-OMat, first guess at the structure, which DFT may not use (6 atoms): 8 s on 4 vCPUs (AMD EPYC).", "r²SCAN single point, 19 runs: from 5 s (6 atoms, 8×8×8 k-mesh, light settings) to 40 s (12 atoms, 216 k-points, spin-polarised, light settings) on 4 vCPUs (AMD EPYC), summing to 6.2 min.", "r²SCAN relaxation, 2 runs (6 atoms, 8×8×8 k-mesh, 5 steps): 9 to 19 s each on 4 vCPUs (AMD EPYC).", "r²SCAN relaxation, 5 runs: from 17 s (12 atoms, 256 k-points, 5 steps) to 69 s (12 atoms, 256 k-points, spin-polarised, 8 steps) on 16 vCPUs (AMD EPYC), summing to 3.2 min.", "r²SCAN single point with band energies (6 atoms, 9×9×9 k-mesh, bands at 108 k-points): 12 s on 4 vCPUs (AMD EPYC).", "r²SCAN single point with density of states (6 atoms, 6×6×6 k-mesh, 12×12×12 k-mesh for the density of states): 9 s on 4 vCPUs (AMD EPYC).", "r²SCAN+SOC single point with density of states (6 atoms, 6×6×6 k-mesh, 12×12×12 k-mesh for the density of states): 9 s on 16 vCPUs (AMD EPYC).", "Together these used 83 vCPU-minutes."]}}